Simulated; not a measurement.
{"formula": "MnO2", "space_group": "C2/m", "property": "core-level binding energy in X-ray photoemission", "of": {"line": "O 1s"}, "method": {"name": "HSE06 without the valence electrons' spin–orbit coupling, with a core electron taken out of one atom in a supercell of 54 atoms, and the valence electrons relaxed (ΔSCF)", "program": "dft", "known_error": "In our tests without moments, this calculation in HSE06 missed 25 measured lines of B to Ti by 0.45 eV on average, mostly on the low side."}, "notes": ["Counted from the valence band's top, an energy tells as much of that top as of the atom's charge, and a spectrum that is counted from the Fermi level would lie higher.", "The sites of O are numbered as the structure lists them, and a value without a site is the mean over its atoms.", "The energies are the calculation's own, with no measured line to set their scale. In the supercell, the DFT code's search for a lower state of the electrons was off. Satellites, vibrations and surfaces are left out.", "The remaining notes are on the crystal's structure and ground state.", "In our tests on oxides, the gap in r²SCAN with a U missed measured ones by 0.5 eV on average, and was about as often too wide as too narrow.", "r²SCAN+U can choose the wrong magnetic order, or give one to a crystal that really has none."], "structure": {"cell": {"a": 13.619, "b": 2.87, "c": 4.467, "beta": 92.57}, "sites": [["Mn", "2a", 0, 0, 0], ["Mn", "4i", 0.3412, 0, 0.4788], ["O", "4i", 0.0994, 0, 0.3104], ["O", "4i", 0.2281, 0, 0.7148], ["O", "4i", 0.4378, 0, 0.1873]], "relaxed_in": "r²SCAN+U (U = 1.7 eV on Mn)", "starting_structure": "a calculated one from the Materials Project"}, "values": {"binding_energy_from_the_valence_band_top_eV": 526.93, "binding_energy_from_the_valence_band_top_by_site_eV": {"O1": 526.89, "O2": 527.02, "O3": 526.88}, "counted_from": "the valence band's top"}, "ground_state": {"method": "r²SCAN+U", "program": "dft", "energy_above_hull_meV_per_atom": 0, "magnetic_order": "ferrimagnetic"}, "notes_on_the_results": {"notes": ["The same calculation in plain r²SCAN gives a mean of 528.75 eV. Part of that difference is the core's own, and alike in all of the element's crystals.", "The spins were started in the crystal's ferrimagnetic order, but without its U.", "The hole leaves the supercell charged. The DFT code adds 0.28 eV for its periodic images, with the electrons' permittivity of 7.4 to 10.4 that it gives in PBEsol+U."]}, "run_times": {"this_property": ["HSE06 single point (9 atoms, 135 k-points, spin-polarised): 31 s on 16 vCPUs (Intel Xeon).", "PBEsol+U DFPT permittivity and Born charges with their ground state (9 atoms, 360 k-points, further k-points of its own for the field's response, spin-polarised): 27 s on 16 vCPUs (AMD EPYC).", "pydefect, image-charge correction: 1 s on 4 vCPUs (AMD EPYC).", "HSE06 ΔSCF core-level binding energy from a ground state and a core-hole run, 3 runs (54 atoms, 16 k-points, spin-polarised): 27 to 35 min each on 16 vCPUs (AMD EPYC), summing to 94 min.", "r²SCAN+U single point (9 atoms, 96 k-points, spin-polarised): 15 s on 4 vCPUs (Intel Xeon).", "r²SCAN single point (9 atoms, 96 k-points, spin-polarised): 23 s on 4 vCPUs (Intel Xeon).", "r²SCAN ΔSCF core-level binding energy from a ground state and a core-hole run, 3 runs (54 atoms, 16 k-points, spin-polarised): 67 to 71 s each on 16 vCPUs (AMD EPYC), summing to 3.5 min.", "Together these used 26 vCPU-hours."]}}